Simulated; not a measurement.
{"formula": "Sr2ZnSb2", "space_group": "Cmc2_1", "property": "Pockels effect", "method": {"name": "r²SCAN perturbation theory for χ⁽²⁾, the Raman tensors and the Born charges, and r²SCAN+rVV10 finite displacements for the vibrations at Γ, in a clamped cell at 0 K and at low optical frequency", "program": "The DFT code, with our own scripts for combining those by Veithen, Gonze and Ghosez's formula", "known_error": "In our tests on three crystals whose gaps in r²SCAN are under 1.5 eV, CdSe's r was 0.9 times the measured one, GaAs's 1.4 times, and CuCl's had the wrong sign."}, "notes": ["r is in Voigt's notation, with x, y and z along a, b and c. Symmetry gives the entries that aren't listed, and all change sign in the inverted crystal.", "Each largest value is over all polarisations of the light and directions of the field. The field's sense, which isn't given, is the one that makes r positive, and its parts' signs follow that.", "A field E changes the refractive index n by −n³rE/2.", "The values leave out spin–orbit coupling.", "The remaining notes are on the crystal's structure and ground state.", "Without spin–orbit coupling, a narrow gap in r²SCAN+rVV10 of a compound of Sb, Te, Hg or Tl can be too wide as well as too narrow.", "With spin–orbit coupling a gap in r²SCAN+rVV10 is usually too narrow, so it needn't be nearer the real one than the gap without."], "values": {"largest_r_pm_per_V": 2.82, "largest_n3r_pm_per_V": 92.3, "largest_n3r_over_the_permittivity_along_the_field_pm_per_V": 5.42, "of_the_largest_r": {"light_polarised": "along c", "field": "along c", "electrons_part_pm_per_V": 4.09, "ions_part_pm_per_V": -1.27, "clamped_permittivity_along_the_field": 17.0, "vibrations_that_give_most": [{"frequency_cm-1": 141, "part_pm_per_V": -1.21, "kinetic_energy": "57% on Sr and 41% on Sb"}, {"frequency_cm-1": 87, "part_pm_per_V": 1.2, "kinetic_energy": "49% on Sr, 32% on Zn and 18% on Sb"}, {"frequency_cm-1": 60, "part_pm_per_V": -0.62, "kinetic_energy": "41% on Zn, 40% on Sb and 18% on Sr"}]}, "r_pm_per_V": {"r33": 2.82, "r42": -1.13, "r13": 0.57, "r51": 0.48, "r23": -0.2}, "electrons_parts_pm_per_V": {"r33": 4.09, "r42": -0.61, "r13": 0.41, "r51": 0.43, "r23": -0.63}, "ions_parts_pm_per_V": {"r33": -1.27, "r42": -0.52, "r13": 0.16, "r51": 0.05, "r23": 0.43}, "refractive_indices_for_light_polarised": {"along a": 3.258, "along b": 3.147, "along c": 3.2}}, "structure": {"cell": {"a": 4.641, "b": 17.442, "c": 7.847}, "sites": [["Sr", "4a", 0, 0.0257, 0], ["Sr", "4a", 0, 0.2072, 0.3169], ["Zn", "4a", 0, 0.4117, 0.1493], ["Sb", "4a", 0, 0.1641, 0.7284], ["Sb", "4a", 0, 0.4339, 0.7873]], "relaxed_in": "r²SCAN+rVV10", "starting_structure": "a calculated one from the Open Quantum Materials Database"}, "ground_state": {"method": "r²SCAN+rVV10", "program": "dft", "energy_above_hull_meV_per_atom": 23, "magnetic_order": "none"}, "notes_on_the_results": {"notes": ["The electrons' response keeps r²SCAN's own gap, which is about 0.8 eV on its k-mesh, though a mesh can miss the band edges. The cell is clamped, as above its acoustic resonances, so the part that a piezoelectric strain adds is left out.", "The product n³r is largest for about the same light and field as r.", "The ratio of n³r to the clamped permittivity along the field is largest for about the same light and field as r.", "The remaining notes are on the crystal's structure and ground state.", "The crystal lies 23 meV per atom above another structure of this formula, one built by analogy with a form of Ba₂ZnSb₂, in space group Ibam."]}, "run_times": {"this_property": ["r²SCAN DFPT Raman tensors and χ⁽²⁾ with their ground state (10 atoms, 75 k-points, 486-point k-mesh for the density and further k-points of its own for the field's response): 40 min on 16 vCPUs (Intel Xeon).", "r²SCAN+rVV10 finite-difference Γ-point phonons with their ground state (10 atoms, 80 k-points): 2.7 min on 16 vCPUs (Intel Xeon).", "r²SCAN DFPT permittivity and Born charges with their ground state (10 atoms, 80 k-points, 640-point k-mesh for the density and further k-points of its own for the field's response): 3.0 min on 16 vCPUs (Intel Xeon).", "Together these used 12 vCPU-hours."]}}